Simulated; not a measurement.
{"formula": "LaNi9Si4", "space_group": "I4/mcm", "property": "orbital make-up of the electronic states", "method": {"name": "r²SCAN, with Löwdin's projections of the states", "program": "our DFT code", "known_error": "In our tests on 61 crystals, our DFT code and VASP agreed within 0.05 eV on a centre and 1 point on a share nine times in ten, but another choice of orbitals often changes a share by 10 to 60% of itself, and typically moves a centre by 0.1 eV, or by 0.3 for an early metal's d and 0.7 for a metal's p."}, "notes": ["Our DFT code projects the states on free atoms' orbitals, made orthogonal by Löwdin's method, and our own script averages over energy, so counts and shares are approximate.", "A shell's centre is the mean energy of the middle 80% of its filled states, over all its element's atoms, and its marks are the means around their 10% and 90% points. Its count includes its share of the bonds, so a formally empty shell has one too.", "Energies are from the Fermi level, and states are counted down to −12 eV, or −17 for La 5d and Si 3p. A shell may have gaps between its marks, so its centre is a mean and needn't be a level. Weight in a distant band can pull a mark far out, and the centre too.", "Densities of states are of both spins, and are converged to about 5%, except beside narrow peaks and in dips. Those at the Fermi level are averaged over about 0.1 eV, so beside a steep edge they take in its tail.", "The rest of the states lies in shells that aren't named, such as most elements' outer s, or in no orbital, as between the atoms. Most metals' empty p shells aren't projected on, so their neighbours' counts and shares take in part of that weight.", "The d shell of La is wide enough to take in part of the neighbours' states, so its weight in the filled states and at the Fermi level can be too high.", "The f shell of La is empty in the free atom, so its count is mixed in from other states, and its weight in the filled states and at the Fermi level depends much on the projection."], "structure": {"cell": {"a": 7.802, "c": 11.341}, "sites": [["La", "4a", 0, 0, 0.25], ["Ni", "4d", 0, 0.5, 0], ["Ni", "16k", 0.0682, 0.2053, 0], ["Ni", "16l", 0.1293, 0.6293, 0.3155], ["Si", "16l", 0.1711, 0.6711, 0.1165]], "relaxed_in": "r²SCAN", "starting_structure": "a measured one from the Crystallography Open Database"}, "values": {"filled_shells": {"La 5d": {"electrons_per_atom": 2.4, "centre_eV": -3.16, "lower_mark_eV": -7.9, "upper_mark_eV": -0.5}, "La 4f": {"electrons_per_atom": 0.2, "centre_eV": -2.17, "lower_mark_eV": -5.2, "upper_mark_eV": -0.3}, "Ni 3d": {"electrons_per_atom": 8.9, "centre_eV": -2.23, "lower_mark_eV": -4.2, "upper_mark_eV": -0.8}, "Si 3p": {"electrons_per_atom": 3.1, "centre_eV": -4.55, "lower_mark_eV": -7.8, "upper_mark_eV": -1.4}}, "states_at_the_fermi_level_per_eV_per_atom": 0.68, "mean_states_per_eV_per_atom_in_ranges_from_the_fermi_level": {"−1.5 to 0 eV": 1.28, "−0.3 to 0 eV": 0.77, "0 to 0.3 eV": 0.61, "0 to 1.5 eV": 0.41}, "shares_at_the_fermi_level_percent": {"Ni 3d": 65, "Si 3p": 17, "La 5d": 7, "La 4f": 1, "the rest": 11}, "states_at_the_fermi_level_per_eV_per_atom_of_its_element": {"La 5d": 0.63, "La 4f": 0.08, "Ni 3d": 0.68, "Si 3p": 0.4}}, "ground_state": {"method": "r²SCAN", "program": "our DFT code", "energy_above_hull_meV_per_atom": 2, "magnetic_order": "none"}, "notes_on_the_results": {"notes": ["Within 1.5 eV of the Fermi level the density of states, per eV and atom and averaged over about 0.1 eV, is highest (2.03) at the lower end of that range. Within 1.5 eV of the Fermi level it is lowest (0.12) at the upper end of that range."]}, "run_times": {"this_property": ["Our DFT code, r²SCAN single point with density of states (28 atoms, 6×6×6 k-mesh, 12×12×12 k-mesh for the density of states): 1.9 min on 16 vCPUs (AMD EPYC)."]}}